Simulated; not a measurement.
{"formula": "MnTaO4", "space_group": "P-1", "property": "altermagnetism and spin splitting", "method": {"name": "r²SCAN+U (U = 1.7 eV on Mn)", "program": "dft", "known_error": "Its classing of a given order agreed with a second analysis for all 137 antiferromagnets in our tests, so it is as sure as the calculated order and structure."}, "notes": ["In the calculated order, spins are opposed in all of the Mn–Mn pairs at 2.97 Å and in none at 3.17 Å. The real crystal's pattern can be another.", "The values leave out spin–orbit coupling.", "The remaining notes are on the crystal's structure and ground state.", "In our tests on oxides, the gap in r²SCAN with a U missed measured ones by 0.5 eV on average, and was about as often too wide as too narrow.", "r²SCAN+U can choose the wrong magnetic order, or give one to a crystal that really has none."], "structure": {"cell": {"a": 4.668, "b": 5.002, "c": 5.707, "alpha": 87.1, "beta": 85.89, "gamma": 88.27}, "sites": [["Mn", "2i", 0.0005, 0.2466, 0.3441], ["Ta", "2i", 0.4879, 0.2529, 0.8309], ["O", "2i", 0.2267, 0.9168, 0.388], ["O", "2i", 0.2323, 0.4354, 0.6327], ["O", "2i", 0.2748, 0.4205, 0.1206], ["O", "2i", 0.2801, 0.933, 0.8966]], "relaxed_in": "r²SCAN+U (U = 1.7 eV on Mn)", "starting_structure": "a calculated one from the Materials Project"}, "values": {"is_altermagnet": false, "largest_spin_moment_within_a_sphere_μB": 3.33}, "ground_state": {"method": "r²SCAN+U", "program": "dft", "energy_above_hull_meV_per_atom": 0, "magnetic_order": "antiferromagnetic"}, "notes_on_the_results": {"notes": ["It isn't an altermagnet, since a translation takes one spin's atoms to the other's, which makes the two spins' bands the same at every k-point. None of the orders that were searched is one."]}}